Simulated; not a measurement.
{"material": "amorphous Be₂Ga₂O₅ on InP", "family": "amorphous insulators on silicon, germanium and other cubic channels", "design": {"channel": "InP", "host": "Be", "guest": "Ga", "share": 0.5, "nitrogen": 0}, "what": "one periodic stack of amorphous Be₂Ga₂O₅ and InP(001), with two interfaces", "formula": "Be42Ga42In48O117P40", "method": "A stack is periodic, with two abrupt interfaces on InP(001), and has no native oxide, interlayer, hydrogen or fixed charge. Both of the channel's faces end in In. The insulator has just enough extra anions to take the electrons of the faces' cut bonds. The insulator was melted and quenched between the faces by the learned potential PET-MAD, with every mass set to 25 u, under restraints that keep the channel whole, its back bonds free of anions, the anions apart and the film unpolarised. Then r²SCAN relaxed it for up to about eight steps at one k-point, with the channel's inner planes held, and lined up the two sides by the potentials at their atoms. The insulator's edges are medians over 6 cells of the glass alone, which PET-MAD quenched and r²SCAN relaxed. They are from PBE0 with 1/ε∞ of exact exchange, in one snapshot of PET-MAD's zero-point and 300 K vibrations. The channel's edges are HSE06's at r²SCAN's lattice, with the valence edge raised as spin–orbit coupling raises r²SCAN's. The code is our DFT code, but for the channel's lattice and spin–orbit shift and the glass's ε∞, which are VASP's.", "check_against_measurements": {"summary": "This method failed its check, against internal photoemission from one group on 12 channels and photoemission from seven groups on silicon. Between channels, a change in the insulator's conduction edge over the channel's valence edge was 0.68 eV off (root mean square), where 0.5 was allowed and predicting no change gives 0.70. A change of insulator was 0.69 eV off for electrons, against 0.64, and 0.87 for holes, against 0.92. Without silica, both were about twice as far off as predicting no change. Against internal photoemission, the conduction edges of insulators other than silica lay 0.5 eV too low on silicon, on average, and 0.5 eV too high on germanium. Barriers for holes were 0.7 eV too high on average, and Al₂O₃'s and HfO₂'s on silicon 0.9 to 2.3 eV too high. Nine of the alloy channels weren't compared, SiGe among them. The channel's gap, which the barrier for electrons subtracts, is unchecked, as are the density, the permittivity and the bonds.", "properties": {}}, "caveats": ["The potential feels no long-range field, and it sets where the ions near the interface end up, and so the interface's dipole. Melting eight pairs again in r²SCAN moved their mean barriers by up to 0.7 eV, and the standard errors leave that out.", "A stack has a gap if r²SCAN gives it over 0.3 eV at its one k-point. The others are averaged in, and the mean is unsound if they are the majority.", "By our own rule, a cell is partly crystallised if its cations' strongest Bragg peak is over half a perfect crystal's. Glassy ones have 0.15 to 0.4 of it, and some lie between.", "The hybrid's gaps of these glasses can miss those of real films by about 2 eV either way. Silica's is 9.9 eV against a measured 8.9 (Afanas'ev and Stesmans, 2000)."], "this_stack": {"electron_barrier_ev": 1.74, "hole_barrier_ev": 2.889, "r2scan_gap_at_one_k_point_ev": 1.727}, "mean_of_all_stacks": {"electron_barrier_ev": 1.495, "hole_barrier_ev": 3.135, "percent_with_a_gap": 100.0}, "partly_crystallised": false, "strongest_bragg_peak_of_the_cations": 0.171, "mean_atom_of_the_channel_faces": {"bonds_to_insulator_anions": 2.25, "bonds_to_insulator_cations": 0.312, "bonds_along_the_face": 0.0, "share_with_under_four_bonds": 0.0}, "largest_force_left_ev_angstrom": 0.142, "quench_ps": 14.4, "structure_from_learned_potential": {"lattice_angstrom": [[11.81, 0.0, 0.0], [0.0, 11.81, 0.0], [0.0, 0.0, 33.32]], "sites_fractional": [["In", 0.0272, 0.0071, 0.4423], ["In", 0.2654, 0.2292, 0.4506], ["In", 0.023, 0.5228, 0.4468], ["In", 0.2668, 0.7388, 0.4416], ["In", 0.4815, 0.9711, 0.4386], ["In", 0.7826, 0.2527, 0.4549], ["In", 0.543, 0.5142, 0.4303], ["In", 0.7637, 0.7508, 0.4409], ["P", 0.139, 0.3722, 0.4065], ["P", 0.3814, 0.1243, 0.3975], ["P", 0.1364, 0.868, 0.3998], ["P", 0.3873, 0.6204, 0.3953], ["P", 0.6544, 0.3615, 0.3984], ["P", 0.8884, 0.1293, 0.4023], ["P", 0.6323, 0.8754, 0.398], ["P", 0.8872, 0.623, 0.398], ["In", 0.0077, 0.2571, 0.3572], ["In", 0.2518, 0.0018, 0.3543], ["In", 0.0042, 0.7534, 0.3542], ["In", 0.2498, 0.4958, 0.3557], ["In", 0.5077, 0.253, 0.3552], ["In", 0.7564, 0.009, 0.3564], ["In", 0.5057, 0.7551, 0.353], ["In", 0.7579, 0.5021, 0.3538], ["P", 0.125, 0.125, 0.3101], ["P", 0.375, 0.375, 0.3101], ["P", 0.125, 0.625, 0.3101], ["P", 0.375, 0.875, 0.3101], ["P", 0.625, 0.125, 0.3101], ["P", 0.875, 0.375, 0.3101], ["P", 0.625, 0.625, 0.3101], ["P", 0.875, 0.875, 0.3101], ["In", 0.0, 0.0, 0.2658], ["In", 0.25, 0.25, 0.2658], ["In", 0.0, 0.5, 0.2658], ["In", 0.25, 0.75, 0.2658], ["In", 0.5, 0.0, 0.2658], ["In", 0.75, 0.25, 0.2658], ["In", 0.5, 0.5, 0.2658], ["In", 0.75, 0.75, 0.2658], ["P", 0.125, 0.375, 0.2215], ["P", 0.375, 0.125, 0.2215], ["P", 0.125, 0.875, 0.2215], ["P", 0.375, 0.625, 0.2215], ["P", 0.625, 0.375, 0.2215], ["P", 0.875, 0.125, 0.2215], ["P", 0.625, 0.875, 0.2215], ["P", 0.875, 0.625, 0.2215], ["In", 0.0, 0.25, 0.1772], ["In", 0.25, 0.0, 0.1772], ["In", 0.0, 0.75, 0.1772], ["In", 0.25, 0.5, 0.1772], ["In", 0.5, 0.25, 0.1772], ["In", 0.75, 0.0, 0.1772], ["In", 0.5, 0.75, 0.1772], ["In", 0.75, 0.5, 0.1772], ["P", 0.125, 0.125, 0.1329], ["P", 0.375, 0.375, 0.1329], ["P", 0.125, 0.625, 0.1329], ["P", 0.375, 0.875, 0.1329], ["P", 0.625, 0.125, 0.1329], ["P", 0.875, 0.375, 0.1329], ["P", 0.625, 0.625, 0.1329], ["P", 0.875, 0.875, 0.1329], ["In", 0.9938, 1.0, 0.0868], ["In", 0.2445, 0.2573, 0.0863], ["In", 0.0097, 0.4901, 0.0883], ["In", 0.2493, 0.7502, 0.0869], ["In", 0.4939, 0.0045, 0.0876], ["In", 0.7551, 0.2421, 0.0893], ["In", 0.4938, 0.5034, 0.091], ["In", 0.7462, 0.7593, 0.089], ["P", 0.1224, 0.3742, 0.0362], ["P", 0.3677, 0.1292, 0.042], ["P", 0.1118, 0.8676, 0.0424], ["P", 0.3751, 0.6203, 0.0443], ["P", 0.6157, 0.3651, 0.0514], ["P", 0.8612, 0.1182, 0.0386], ["P", 0.6236, 0.8852, 0.0423], ["P", 0.8784, 0.625, 0.0515], ["In", 0.0015, 0.2276, 0.9946], ["In", 0.2181, 0.0144, 0.0024], ["In", 1.0, 0.7152, 0.9987], ["In", 0.2554, 0.5154, 0.9899], ["In", 0.4859, 0.2713, 0.0006], ["In", 0.7175, 0.0171, 0.9891], ["In", 0.5241, 0.7293, 0.0048], ["In", 0.7404, 0.4973, 0.0169], ["Be", 0.6146, 0.0165, 0.797], ["O", 0.5246, 0.3338, 0.7102], ["Be", 0.6378, 0.007, 0.7007], ["Ga", 0.8487, 0.4118, 0.7258], ["O", 0.9133, 0.8699, 0.8871], ["O", 0.3164, 0.5529, 0.5996], ["O", 0.9429, 0.0991, 0.885], ["Ga", 0.2387, 0.8443, 0.645], ["Be", 0.0854, 0.3982, 0.8304], ["Ga", 0.959, 0.2841, 0.5276], ["Ga", 0.1241, 0.0763, 0.5266], ["Be", 0.3345, 0.4186, 0.591], ["Ga", 0.145, 0.1928, 0.6858], ["O", 0.1106, 0.2492, 0.5271], ["O", 0.8685, 0.8667, 0.4662], ["O", 0.9094, 0.3862, 0.4789], ["O", 0.3728, 0.4369, 0.7636], ["O", 0.2328, 0.3354, 0.5879], ["O", 0.4218, 0.183, 0.9229], ["O", 0.066, 0.7055, 0.9055], ["O", 0.7777, 0.7083, 0.691], ["Ga", 0.016, 0.9311, 0.5965], ["Ga", 0.3841, 0.607, 0.6533], ["O", 0.4946, 0.9874, 0.8116], ["Ga", 0.0718, 0.912, 0.8015], ["O", 0.8402, 0.1253, 0.7491], ["O", 0.1851, 0.9356, 0.6836], ["O", 0.8326, 0.4824, 0.9637], ["O", 0.8844, 0.8893, 0.7213], ["O", 0.9164, 0.2937, 0.6994], ["O", 0.7335, 0.3358, 0.7565], ["O", 0.9867, 0.031, 0.5018], ["O", 0.103, 0.9061, 0.7484], ["O", 0.6473, 0.1361, 0.7132], ["O", 0.6726, 0.7179, 0.85], ["Be", 0.7152, 0.1809, 0.752], ["O", 0.6459, 0.7228, 0.7565], ["Ga", 0.5147, 0.2184, 0.8209], ["O", 0.4273, 0.0858, 0.6934], ["Ga", 0.3865, 0.9152, 0.521], ["O", 0.1454, 0.8371, 0.6005], ["Be", 0.6308, 0.3975, 0.7276], ["O", 0.6566, 0.6267, 0.984], ["O", 0.6244, 0.0842, 0.9411], ["Be", 0.8825, 0.9904, 0.8602], ["Be", 0.2465, 0.4229, 0.7001], ["O", 0.3598, 0.3789, 0.976], ["Be", 0.3961, 0.6683, 0.8327], ["O", 0.1726, 0.0943, 0.4709], ["Ga", 0.4184, 0.4287, 0.5199], ["O", 0.4892, 0.5952, 0.81], ["Ga", 0.92, 0.2552, 0.8775], ["Be", 0.2361, 0.5186, 0.7957], ["Ga", 0.7589, 0.6473, 0.575], ["Ga", 0.3227, 0.0761, 0.9103], ["Ga", 0.0397, 0.6531, 0.8081], ["Ga", 0.6482, 0.6205, 0.7137], ["O", 0.2316, 0.2926, 0.719], ["Ga", 0.3437, 0.022, 0.7992], ["O", 0.0587, 0.0673, 0.5782], ["O", 0.2053, 0.979, 0.8186], ["Be", 0.1949, 0.3411, 0.5437], ["O", 0.6444, 0.1466, 0.7952], ["O", 0.9462, 0.9095, 0.6458], ["O", 0.9095, 0.6204, 0.583], ["Ga", 0.8022, 0.8571, 0.6644], ["Ga", 0.8759, 0.9306, 0.5155], ["O", 0.4757, 0.6654, 0.8875], ["O", 0.6033, 0.1901, 0.5493], ["O", 0.3931, 0.276, 0.4946], ["Be", 0.9658, 0.3384, 0.6579], ["Be", 0.1985, 0.5632, 0.5119], ["Ga", 0.2482, 0.867, 0.861], ["O", 0.9277, 0.7264, 0.781], ["O", 0.9267, 0.2742, 0.9427], ["O", 0.7899, 0.2589, 0.8411], ["O", 0.8826, 0.4069, 0.8896], ["O", 0.6537, 0.149, 0.4782], ["O", 0.3611, 0.4765, 0.6843], ["Be", 0.5385, 0.5498, 0.8931], ["O", 0.0279, 0.7243, 0.692], ["O", 0.123, 0.925, 0.8935], ["Ga", 0.8657, 0.4903, 0.5194], ["O", 0.333, 0.7819, 0.5606], ["Ga", 0.0701, 0.0586, 0.9127], ["Be", 0.5611, 0.19, 0.9196], ["O", 0.7497, 0.031, 0.8592], ["O", 0.3603, 0.9856, 0.8696], ["O", 0.0647, 0.2966, 0.8581], ["Ga", 0.2898, 0.3051, 0.7722], ["O", 0.505, 0.9061, 0.5629], ["O", 0.7223, 0.4721, 0.6966], ["Ga", 0.0254, 0.9308, 0.6975], ["Be", 0.184, 0.5764, 0.5899], ["O", 0.5302, 0.6516, 0.6779], ["Ga", 0.4108, 0.3396, 0.9244], ["Be", 0.3404, 0.8519, 0.9422], ["O", 0.2874, 0.5806, 0.8342], ["Ga", 0.6622, 0.9797, 0.9009], ["O", 0.5529, 0.3672, 0.8098], ["O", 0.6838, 0.5742, 0.617], ["O", 0.9569, 0.4176, 0.5581], ["O", 0.4845, 0.1796, 0.6292], ["O", 0.6995, 0.9645, 0.6653], ["O", 0.1893, 0.3907, 0.8022], ["Be", 0.4394, 0.9839, 0.7219], ["Ga", 0.756, 0.6043, 0.9407], ["Ga", 0.0016, 0.6884, 0.5443], ["Ga", 0.9077, 0.7084, 0.7274], ["O", 0.3849, 0.8415, 0.4709], ["O", 0.0952, 0.7853, 0.8351], ["O", 0.2568, 0.6968, 0.6627], ["O", 0.0885, 0.549, 0.6188], ["O", 0.6386, 0.6408, 0.4609], ["Be", 0.395, 0.6575, 0.5703], ["Be", 0.8478, 0.8423, 0.9246], ["Ga", 0.6342, 0.6453, 0.8035], ["O", 0.679, 0.735, 0.5376], ["O", 0.4495, 0.3786, 0.5735], ["O", 0.4575, 0.4506, 0.8893], ["O", 0.2379, 0.155, 0.6418], ["O", 0.875, 0.7226, 0.9474], ["Be", 0.4472, 0.4401, 0.7207], ["O", 0.7355, 0.5268, 0.8206], ["O", 0.263, 0.3571, 0.8936], ["O", 0.4536, 0.0391, 0.4953], ["Ga", 0.1123, 0.6174, 0.6677], ["Ga", 0.6002, 0.5967, 0.5128], ["O", 0.8282, 0.2091, 0.5182], ["O", 0.3149, 0.974, 0.9533], ["Ga", 0.3079, 0.4985, 0.8793], ["Be", 0.4594, 0.9101, 0.8504], ["O", 0.2758, 0.7803, 0.9103], ["O", 0.7457, 0.9907, 0.5395], ["Ga", 0.5158, 0.1807, 0.5026], ["O", 0.2389, 0.9598, 0.5373], ["Be", 0.4895, 0.4774, 0.7868], ["Ga", 0.3711, 0.075, 0.642], ["O", 0.955, 0.8382, 0.5531], ["O", 0.5854, 0.1824, 0.8691], ["O", 0.9403, 0.5288, 0.7376], ["Be", 0.7153, 0.1335, 0.5254], ["Ga", 0.6566, 0.8773, 0.5616], ["O", 0.7258, 0.5226, 0.5381], ["O", 0.1741, 0.6103, 0.4699], ["O", 0.6665, 0.5543, 0.9003], ["Be", 0.3788, 0.6902, 0.9196], ["O", 0.1448, 0.6508, 0.9753], ["Be", 0.043, 0.8239, 0.8818], ["Ga", 0.5378, 0.2032, 0.6825], ["O", 0.8645, 0.618, 0.8809], ["O", 0.3787, 0.8007, 0.8343], ["Be", 0.0736, 0.5302, 0.7394], ["O", 0.4241, 0.7638, 0.9575], ["Be", 0.1797, 0.6829, 0.9282], ["O", 0.7141, 0.7976, 0.6105], ["Be", 0.6265, 0.853, 0.7525], ["Be", 0.1726, 0.2704, 0.883], ["Be", 0.9226, 0.5082, 0.8663], ["O", 0.8969, 0.433, 0.6361], ["O", 0.2866, 0.5826, 0.9263], ["O", 0.9339, 0.9755, 0.8129], ["Ga", 0.5572, 0.2744, 0.5923], ["O", 0.5531, 0.924, 0.7241], ["O", 0.3655, 0.9226, 0.6264], ["Ga", 0.6054, 0.7029, 0.6333], ["O", 0.1436, 0.5893, 0.7723], ["O", 0.1899, 0.1525, 0.9009], ["O", 0.5539, 0.8814, 0.8833], ["O", 0.0312, 0.1004, 0.7044], ["Be", 0.5694, 0.7549, 0.8751], ["O", 0.3318, 0.9618, 0.7473], ["O", 0.543, 0.4521, 0.4885], ["Be", 0.2259, 0.8553, 0.5645], ["O", 0.6994, 0.9313, 0.7793], ["O", 0.4542, 0.5945, 0.5354], ["O", 0.0181, 0.5126, 0.8353], ["O", 0.08, 0.288, 0.6466], ["Be", 0.1773, 0.254, 0.6177], ["O", 0.5663, 0.3046, 0.947], ["O", 0.3689, 0.1874, 0.7981], ["Be", 0.7052, 0.1526, 0.8454], ["Be", 0.4249, 0.8403, 0.593], ["Be", 0.9649, 0.5, 0.6009], ["Ga", 0.8444, 0.9753, 0.7675], ["Ga", 0.7404, 0.4426, 0.6401], ["Be", 0.943, 0.6831, 0.908], ["Be", 0.218, 0.9296, 0.7297], ["O", 0.5652, 0.5065, 0.7444], ["Be", 0.7395, 0.6043, 0.8632], ["O", 0.1388, 0.4944, 0.7012], ["Ga", 0.7124, 0.3736, 0.8137], ["O", 0.9437, 0.6145, 0.4989], ["O", 0.4634, 0.7129, 0.6099], ["O", 0.7497, 0.9068, 0.9413], ["O", 0.0799, 0.0814, 0.9696], ["O", 0.657, 0.3199, 0.6302], ["Be", 0.9232, 0.1694, 0.7174], ["O", 0.2552, 0.4451, 0.5212], ["O", 0.147, 0.6279, 0.5487], ["Be", 0.8755, 0.3904, 0.9349]]}, "structure_after_r2scan": {"lattice_angstrom": [[11.81, 0.0, 0.0], [0.0, 11.81, 0.0], [0.0, 0.0, 33.32]], "sites_fractional": [["In", 0.0195, 0.0072, 0.4424], ["In", 0.2577, 0.2299, 0.4503], ["In", 0.0142, 0.5246, 0.447], ["In", 0.2618, 0.7395, 0.4415], ["In", 0.478, 0.9742, 0.439], ["In", 0.7747, 0.2547, 0.4544], ["In", 0.5366, 0.5122, 0.4295], ["In", 0.7604, 0.7496, 0.4437], ["P", 0.1337, 0.3736, 0.407], ["P", 0.3777, 0.1254, 0.3975], ["P", 0.1321, 0.8692, 0.4001], ["P", 0.3823, 0.6209, 0.3952], ["P", 0.6509, 0.3615, 0.3981], ["P", 0.8834, 0.1309, 0.4022], ["P", 0.6301, 0.8757, 0.3995], ["P", 0.8821, 0.6252, 0.3981], ["In", 0.0061, 0.2563, 0.3574], ["In", 0.2502, 0.0006, 0.3546], ["In", 0.0026, 0.7525, 0.3544], ["In", 0.2469, 0.4943, 0.3558], ["In", 0.5055, 0.2515, 0.355], ["In", 0.7542, 0.0073, 0.3568], ["In", 0.5052, 0.755, 0.3538], ["In", 0.7565, 0.5017, 0.3538], ["P", 0.125, 0.125, 0.3101], ["P", 0.375, 0.375, 0.3101], ["P", 0.125, 0.625, 0.3101], ["P", 0.375, 0.875, 0.3101], ["P", 0.625, 0.125, 0.3101], ["P", 0.875, 0.375, 0.3101], ["P", 0.625, 0.625, 0.3101], ["P", 0.875, 0.875, 0.3101], ["In", 0.0, 0.0, 0.2658], ["In", 0.25, 0.25, 0.2658], ["In", 0.0, 0.5, 0.2658], ["In", 0.25, 0.75, 0.2658], ["In", 0.5, 0.0, 0.2658], ["In", 0.75, 0.25, 0.2658], ["In", 0.5, 0.5, 0.2658], ["In", 0.75, 0.75, 0.2658], ["P", 0.125, 0.375, 0.2215], ["P", 0.375, 0.125, 0.2215], ["P", 0.125, 0.875, 0.2215], ["P", 0.375, 0.625, 0.2215], ["P", 0.625, 0.375, 0.2215], ["P", 0.875, 0.125, 0.2215], ["P", 0.625, 0.875, 0.2215], ["P", 0.875, 0.625, 0.2215], ["In", 0.0, 0.25, 0.1772], ["In", 0.25, 0.0, 0.1772], ["In", 0.0, 0.75, 0.1772], ["In", 0.25, 0.5, 0.1772], ["In", 0.5, 0.25, 0.1772], ["In", 0.75, 0.0, 0.1772], ["In", 0.5, 0.75, 0.1772], ["In", 0.75, 0.5, 0.1772], ["P", 0.125, 0.125, 0.1329], ["P", 0.375, 0.375, 0.1329], ["P", 0.125, 0.625, 0.1329], ["P", 0.375, 0.875, 0.1329], ["P", 0.625, 0.125, 0.1329], ["P", 0.875, 0.375, 0.1329], ["P", 0.625, 0.625, 0.1329], ["P", 0.875, 0.875, 0.1329], ["In", 0.9913, 0.002, 0.0866], ["In", 0.2429, 0.2596, 0.0861], ["In", 0.0071, 0.4929, 0.0882], ["In", 0.246, 0.7529, 0.087], ["In", 0.4914, 0.0072, 0.0876], ["In", 0.7527, 0.2443, 0.0894], ["In", 0.4933, 0.5033, 0.0909], ["In", 0.7434, 0.7621, 0.0891], ["P", 0.1198, 0.378, 0.0357], ["P", 0.3655, 0.1327, 0.0411], ["P", 0.1075, 0.8697, 0.0413], ["P", 0.37, 0.6199, 0.0452], ["P", 0.6109, 0.3629, 0.0503], ["P", 0.8573, 0.1204, 0.0382], ["P", 0.6211, 0.8889, 0.0422], ["P", 0.8751, 0.6286, 0.0512], ["In", 0.9944, 0.2345, 0.9947], ["In", 0.2104, 0.0225, 0.0029], ["In", 0.9932, 0.7194, 0.9973], ["In", 0.2505, 0.5206, 0.9897], ["In", 0.4794, 0.2754, 0.9978], ["In", 0.7106, 0.0232, 0.9888], ["In", 0.5152, 0.7338, 0.0067], ["In", 0.7357, 0.4996, 0.0182], ["Be", 0.6031, 0.0282, 0.7966], ["O", 0.5197, 0.3425, 0.7083], ["Be", 0.621, 0.0114, 0.7006], ["Ga", 0.838, 0.4199, 0.7252], ["O", 0.9042, 0.8812, 0.8877], ["O", 0.3045, 0.5606, 0.5984], ["O", 0.9362, 0.1092, 0.885], ["Ga", 0.2297, 0.8538, 0.6457], ["Be", 0.0775, 0.4044, 0.8298], ["Ga", 0.9484, 0.2894, 0.5274], ["Ga", 0.113, 0.0812, 0.5265], ["Be", 0.3238, 0.4264, 0.591], ["Ga", 0.1373, 0.203, 0.6862], ["O", 0.1005, 0.2542, 0.5269], ["O", 0.8656, 0.8699, 0.4664], ["O", 0.9007, 0.3918, 0.4792], ["O", 0.3688, 0.4419, 0.7612], ["O", 0.2223, 0.3427, 0.5877], ["O", 0.4165, 0.1919, 0.9244], ["O", 0.0562, 0.7167, 0.9075], ["O", 0.7709, 0.7155, 0.6931], ["Ga", 0.0042, 0.9372, 0.5975], ["Ga", 0.3766, 0.6178, 0.6527], ["O", 0.4845, 0.9972, 0.8119], ["Ga", 0.0617, 0.9188, 0.8023], ["O", 0.8315, 0.1367, 0.7501], ["O", 0.1773, 0.945, 0.6846], ["O", 0.8268, 0.4907, 0.9643], ["O", 0.8751, 0.9059, 0.7221], ["O", 0.9086, 0.3024, 0.6999], ["O", 0.7232, 0.3452, 0.7559], ["O", 0.9762, 0.0379, 0.5015], ["O", 0.0933, 0.9131, 0.7493], ["O", 0.6435, 0.1413, 0.7106], ["O", 0.6615, 0.7267, 0.8509], ["Be", 0.7054, 0.1896, 0.751], ["O", 0.631, 0.7346, 0.7573], ["Ga", 0.5059, 0.2306, 0.8205], ["O", 0.4219, 0.0956, 0.6925], ["Ga", 0.3743, 0.9205, 0.5202], ["O", 0.1346, 0.8458, 0.6016], ["Be", 0.6231, 0.4078, 0.7267], ["O", 0.6459, 0.6281, 0.986], ["O", 0.62, 0.0958, 0.9408], ["Be", 0.8743, 0.0012, 0.8608], ["Be", 0.24, 0.4329, 0.6998], ["O", 0.3538, 0.3855, 0.9741], ["Be", 0.3776, 0.6795, 0.8265], ["O", 0.1636, 0.0964, 0.4706], ["Ga", 0.4067, 0.4343, 0.5194], ["O", 0.4756, 0.6061, 0.8087], ["Ga", 0.9127, 0.2651, 0.8776], ["Be", 0.2149, 0.5317, 0.7972], ["Ga", 0.745, 0.6569, 0.574], ["Ga", 0.3163, 0.0861, 0.9112], ["Ga", 0.0243, 0.6626, 0.8093], ["Ga", 0.6366, 0.6329, 0.7144], ["O", 0.2241, 0.3032, 0.7185], ["Ga", 0.3326, 0.0348, 0.8014], ["O", 0.0465, 0.0726, 0.578], ["O", 0.1952, 0.9837, 0.8195], ["Be", 0.1839, 0.3467, 0.5435], ["O", 0.6326, 0.1576, 0.7939], ["O", 0.9358, 0.9216, 0.6475], ["O", 0.8958, 0.6245, 0.5816], ["Ga", 0.7984, 0.8691, 0.6716], ["Ga", 0.8666, 0.9371, 0.5154], ["O", 0.4783, 0.6765, 0.8953], ["O", 0.5937, 0.1969, 0.5485], ["O", 0.3825, 0.2807, 0.4942], ["Be", 0.9559, 0.3466, 0.6581], ["Be", 0.1869, 0.5685, 0.5117], ["Ga", 0.24, 0.8764, 0.8625], ["O", 0.915, 0.7347, 0.7807], ["O", 0.9203, 0.2835, 0.9428], ["O", 0.7822, 0.2695, 0.8403], ["O", 0.8764, 0.4171, 0.8898], ["O", 0.643, 0.1527, 0.4773], ["O", 0.3545, 0.4854, 0.6829], ["Be", 0.5367, 0.5601, 0.8958], ["O", 0.0168, 0.7309, 0.6919], ["O", 0.1144, 0.9342, 0.8942], ["Ga", 0.8555, 0.4967, 0.52], ["O", 0.3203, 0.7866, 0.5609], ["Ga", 0.0631, 0.0688, 0.913], ["Be", 0.5564, 0.2006, 0.919], ["O", 0.7418, 0.0434, 0.8594], ["O", 0.3512, 0.9972, 0.8693], ["O", 0.0584, 0.3042, 0.8579], ["Ga", 0.282, 0.3163, 0.7717], ["O", 0.4926, 0.9089, 0.5613], ["O", 0.7135, 0.4812, 0.6961], ["Ga", 0.0177, 0.9434, 0.6989], ["Be", 0.1722, 0.5842, 0.5894], ["O", 0.5222, 0.6659, 0.678], ["Ga", 0.4064, 0.3494, 0.9225], ["Be", 0.3285, 0.8599, 0.9443], ["O", 0.2747, 0.5913, 0.8335], ["Ga", 0.6537, 0.9901, 0.9007], ["O", 0.5438, 0.3787, 0.8091], ["O", 0.6718, 0.5832, 0.6169], ["O", 0.9461, 0.4223, 0.5583], ["O", 0.4757, 0.1856, 0.6276], ["O", 0.6738, 0.9486, 0.6663], ["O", 0.1789, 0.4015, 0.8006], ["Be", 0.4263, 0.9994, 0.7235], ["Ga", 0.7443, 0.6115, 0.9431], ["Ga", 0.9889, 0.6947, 0.544], ["Ga", 0.9008, 0.7046, 0.7279], ["O", 0.3775, 0.8452, 0.4705], ["O", 0.0822, 0.7926, 0.8362], ["O", 0.2474, 0.7052, 0.662], ["O", 0.0767, 0.5576, 0.6186], ["O", 0.6303, 0.6396, 0.4591], ["Be", 0.3833, 0.6624, 0.5698], ["Be", 0.8366, 0.8489, 0.9242], ["Ga", 0.6219, 0.6558, 0.8043], ["O", 0.6716, 0.7414, 0.5321], ["O", 0.4382, 0.3856, 0.573], ["O", 0.4542, 0.4629, 0.8884], ["O", 0.2287, 0.1633, 0.6418], ["O", 0.8621, 0.7277, 0.9459], ["Be", 0.4399, 0.4462, 0.719], ["O", 0.725, 0.5376, 0.8197], ["O", 0.261, 0.3657, 0.8904], ["O", 0.442, 0.0448, 0.4949], ["Ga", 0.1039, 0.6265, 0.6672], ["Ga", 0.5894, 0.6007, 0.5115], ["O", 0.818, 0.2133, 0.5175], ["O", 0.3073, 0.9836, 0.9535], ["Ga", 0.3052, 0.5102, 0.8786], ["Be", 0.4509, 0.9203, 0.8506], ["O", 0.2682, 0.789, 0.9111], ["O", 0.7329, 0.996, 0.537], ["Ga", 0.5054, 0.1857, 0.5021], ["O", 0.227, 0.9642, 0.5371], ["Be", 0.4802, 0.4868, 0.7855], ["Ga", 0.3622, 0.0829, 0.6418], ["O", 0.9437, 0.8448, 0.5537], ["O", 0.5771, 0.1945, 0.8687], ["O", 0.9323, 0.5358, 0.7369], ["Be", 0.7046, 0.1379, 0.5243], ["Ga", 0.6438, 0.8805, 0.5583], ["O", 0.714, 0.5283, 0.5378], ["O", 0.1641, 0.6134, 0.4693], ["O", 0.6666, 0.5607, 0.9003], ["Be", 0.3719, 0.6986, 0.9224], ["O", 0.1385, 0.6539, 0.9752], ["Be", 0.0331, 0.8344, 0.8828], ["Ga", 0.5347, 0.2129, 0.68], ["O", 0.8629, 0.6305, 0.8761], ["O", 0.3699, 0.8078, 0.8353], ["Be", 0.0658, 0.5397, 0.7391], ["O", 0.4054, 0.7704, 0.9623], ["Be", 0.172, 0.6897, 0.9287], ["O", 0.701, 0.8011, 0.605], ["Be", 0.6134, 0.8645, 0.7545], ["Be", 0.1677, 0.2793, 0.8823], ["Be", 0.9153, 0.5161, 0.8653], ["O", 0.8856, 0.4395, 0.636], ["O", 0.2789, 0.5905, 0.9258], ["O", 0.9252, 0.9852, 0.8137], ["Ga", 0.547, 0.2817, 0.5912], ["O", 0.5377, 0.9375, 0.7276], ["O", 0.3557, 0.9302, 0.6256], ["Ga", 0.5967, 0.7162, 0.6331], ["O", 0.13, 0.603, 0.7724], ["O", 0.1836, 0.1629, 0.9015], ["O", 0.5444, 0.8927, 0.8834], ["O", 0.0242, 0.1114, 0.7059], ["Be", 0.5615, 0.7649, 0.8777], ["O", 0.3182, 0.9821, 0.7485], ["O", 0.5319, 0.455, 0.488], ["Be", 0.2143, 0.8613, 0.5652], ["O", 0.6897, 0.9425, 0.7802], ["O", 0.4434, 0.6009, 0.5343], ["O", 0.0103, 0.5177, 0.8342], ["O", 0.0702, 0.2961, 0.6468], ["Be", 0.1673, 0.2622, 0.6179], ["O", 0.5623, 0.3165, 0.9451], ["O", 0.3587, 0.1994, 0.7992], ["Be", 0.6975, 0.1646, 0.846], ["Be", 0.4134, 0.8453, 0.5924], ["Be", 0.9532, 0.5067, 0.6008], ["Ga", 0.8342, 0.9873, 0.769], ["Ga", 0.7286, 0.4521, 0.6397], ["Be", 0.9333, 0.6896, 0.9071], ["Be", 0.2077, 0.9411, 0.7309], ["O", 0.5572, 0.5161, 0.7437], ["Be", 0.7344, 0.615, 0.8629], ["O", 0.1328, 0.505, 0.7014], ["Ga", 0.7027, 0.3841, 0.8134], ["O", 0.9319, 0.6204, 0.4983], ["O", 0.453, 0.7183, 0.6096], ["O", 0.7377, 0.9123, 0.9408], ["O", 0.0725, 0.0883, 0.9698], ["O", 0.6454, 0.3275, 0.63], ["Be", 0.9166, 0.1801, 0.719], ["O", 0.2431, 0.4504, 0.5207], ["O", 0.1343, 0.6339, 0.548], ["Be", 0.8687, 0.3996, 0.9351]]}, "definitions": "The barrier for holes is the channel's valence edge less the insulator's, and that for electrons is the insulator's conduction edge less the channel's. By our own rule, the glass's valence edge passes over one filled level for every 20 anions, which in oxides usually puts it 0.2 to 0.7 eV under the highest, and with nitrogen can put it further. Its conduction edge passes over up to as many empty levels that are spread over fewer than ten atoms.", "run_times": ["r²SCAN and HSE06 on the channel's crystal in our DFT code (8 atoms): 28 s on 16 vCPUs (AMD EPYC).", "melt, quench and vibrations of the glass with PET-MAD, 6 runs (135 atoms): 3,420 to 3,479 s each on 4 vCPUs (AMD EPYC).", "r²SCAN relaxation of the glass in our DFT code, 6 runs (135 atoms): 154 to 451 s each on 16 vCPUs (AMD EPYC).", "levels of the glass in our DFT code, once with HSE06 and twice with dielectric-dependent PBE0, 6 runs (135 atoms): 289 to 646 s each on 16 vCPUs (AMD EPYC, Intel Xeon).", "melt and quench of the insulator on the channel with PET-MAD, 10 runs (289 atoms): 1,224 to 2,544 s each on 16 vCPUs (AMD EPYC).", "r²SCAN relaxation of the stack in our DFT code, 10 runs (289 atoms): 226 to 557 s each on 16 vCPUs (AMD EPYC, Intel Xeon)."]}